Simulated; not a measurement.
{"formula": "ScRh2Zn", "space_group": "P4/mmm", "property": "optical response and colour of a metal", "method": {"name": "r²SCAN", "program": "dft", "known_error": "In our tests on 21 metals, its reflectance near 633 nm missed the measured one by 4 percentage points in the median, but by 19 to 28 in copper, TiN and AuAl₂, and in an earlier test by 38 in VN."}, "notes": ["The spectrum is that of independent particles, without local fields or spin–orbit coupling. The free electrons' damping isn't calculated, but taken as 0.1 eV. The transitions between bands are smeared by 0.1 eV, and their lifetimes, which would smooth peaks and dips, are left out.", "A reflectance is a flat surface's at normal incidence, and the colour is that of its mirror reflection in daylight. They and ε are means over polarisations. The film is free-standing and has that mean ε, and the sunlight is AM1.5G. The sphere is far smaller than the wavelength, and a value for a range is a mean over photon energy. The dip is the lowest clear local minimum from 390 to 750 nm, and its place is only rough.", "The lowest plasmon is taken as the first energy at which ε₁ rises through zero with an ε₂ under 2, or under 5 if that zero is sharp. The strongest peak of energy loss can lie far higher. Over 8 eV ε₁ often grazes zero, so the plasmon can be many eV wide, and another zero could have counted. Its energy hasn't been tested against measurement."], "structure": {"cell": {"a": 4.276, "c": 3.215}, "sites": [["Sc", "1a", 0, 0, 0], ["Rh", "2e", 0, 0.5, 0.5], ["Zn", "1c", 0.5, 0.5, 0]], "relaxed_in": "r²SCAN", "starting_structure": "a calculated one from the Open Quantum Materials Database"}, "values": {"unscreened_plasma_energy_of_free_electrons_eV": 5.04, "least_unscreened_plasma_energy_over_polarisations_eV": 4.47, "polarisation_of_plasmon_and_onset": "across c", "lowest_plasmon_eV": 12.92, "interband_onset_eV": null, "reflectance_percent": {"450 nm": 51, "550 nm": 48, "633 nm": 47, "650 nm": 48}, "permittivity_at_633_nm": {"ε1": 3.5, "ε2": 18}, "dip_in_reflectance": {"wavelength_nm": 610, "reflectance_percent": 47}, "interband_ε2": {"0.5 eV": 37, "0.75 eV": 29, "1 eV": 20, "1.25 eV": 16, "1.5 eV": 18, "2 eV": 17, "3 eV": 16, "5 eV": 12}, "colour_CIELAB": {"L*": 75, "a*": -1, "b*": -2, "C*": 2}, "sunlight_absorbed_by_an_opaque_piece_percent": 45, "daylight_through_a_10_nm_film_percent": 25, "width_of_hyperbolic_range_eV": 0.0, "absorption_of_a_small_sphere_in_water_um2_per_um3": {"400 to 700 nm": 13, "700 to 1350 nm": 6.8}, "mean_interband_ε2_from_800_to_2500_nm": 23}, "ground_state": {"method": "r²SCAN", "program": "dft", "energy_above_hull_meV_per_atom": 0, "magnetic_order": "none"}, "notes_on_the_results": {"notes": ["The free electrons' plasma energy is 5.04 eV (5.3 across c and 4.5 along c). The plasmon is given for light polarised across c, where the crystal conducts best. That polarisation's ε₁ first rises through zero at 1.28 eV, but with an ε₂ of 15 that is too damped to count as a plasmon. The lowest zero that is sharp, or has little loss, is the plasmon at 12.92 eV.", "For light polarised across c, the ε₂ of the transitions between bands is already over 1 at 0.3 eV, the lowest energy that is looked at, so no onset is given. A clear window, in which it stays under 1 just above the plasmon, is looked for only where the plasmon lies under 5 eV.", "At 633 nm, by axis, ε is 3.7 + 22i across c and 3.3 + 10i along c. Depending on the polarisation, it reflects 53% across c and 37% along c, a contrast of 15 points by the unrounded values.", "The absorption of a small sphere of it in water has no strong, clear peak between 0.5 and 5 eV, but rises to 47 μm² per μm³ by 5 eV. The sphere's plasmon needs ε₁ near −3.5 and a small ε₂.", "From 2.70 eV to 3.33 eV, ε₁ is negative for one polarisation and positive for another, and that is the widest of several such stretches. But to count as hyperbolic it has to be larger in size than ε₂ in both, and no such range is 0.05 eV wide. Within that stretch it comes nearest at 2.88 eV, where ε is −2.3 + 15i across c and 6.9 + 21i along c."]}, "run_times": {"this_property": ["r²SCAN single point with independent-particle optics (4 atoms, 980 k-points, 34 empty bands, k·p interpolation between the k-points): 8.6 min on 4 vCPUs (AMD EPYC)."]}}